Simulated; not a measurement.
{"formula": "BaZrWO6", "space_group": "P-31c", "property": "barrier to an ion's migration", "of": {"ion": "O", "charge": -2, "mechanism": "vacancy", "path": "the easiest"}, "method": {"name": "HSE06 in a supercell, on paths from nudged elastic bands in the learned potential PET-MAD", "program": "The DFT code, with UPET 0.3.1 and ASE 3.30 for the paths", "known_error": "In our tests on 21 barriers of charged defects in insulators, nearly all of them vacancies, HSE06 missed the measured one by 0.16 eV on average and was too low in 17, where r²SCAN missed by 0.13 eV."}, "notes": ["The barrier is the least energy, above the lowest form of one isolated vacancy, at which the hops that were found join into an endless path. The energy to make the vacancy, its binding to other defects, and zero-point motion are left out.", "The supercell has 54 atoms and repeats every 9.4 Å, with the crystal's lattice held. The vacancy is made by removing O²⁻, against a uniform background charge, so no polaron goes with it. The lattice is r²SCAN's, and HSE06's own could give another barrier. The potential has no notion of charge, so its own energies may be those of another charge.", "The potential's own figures and the size corrections come from structures that the learned potential PET-MAD relaxed and DFT didn't. The potential was trained on r²SCAN, and has no notion of charge.", "Each energy has its own size correction, for the strain between the defect and its periodic copies, which the potential finds in a cell of 324 atoms. By a sum over point charges, the charge's interaction with its copies makes the barrier too high by about 1.0 eV divided by the static permittivity, which wasn't calculated.", "HSE06 samples the supercell's whole zone with one special k-point.", "The search follows a limited number of forms and hops, and can miss a lower path.", "Fixed settings of the search for hops, unless a run says otherwise: BFGS relaxes the defect's forms to 0.015 eV/Å or for 150 steps, whichever comes first. Each hop is first relaxed halfway along, in up to 5 of the roomiest ways past the atoms in between. Only hops that may bear on a barrier, and a few more, get a band, by one of those ways. Another way gets one only if its middle lies below that band's top, so a lower way can be missed. A band starts with 5 to 9 images between its ends, and has springs of 1 eV/Å² and the improved tangent. FIRE moves it to 0.3 eV/Å or for 25 steps, and then, with its top image climbing and looser limits for the others, to 0.04 eV/Å or for 80 steps. A band that passes a resting place is split there. A top image that hasn't settled is then moved on its own, by BFGS. A hop is given up if its ends relax to other places, if over 0.12 eV/Å is left on its top image, or if an atom jumps over 2.2 Å between images. In a larger cell BFGS relaxes each form and saddle to 0.01 eV/Å or for 110 steps, with a saddle kept from moving along its unstable mode, or along its band if none is found. It counts as lost there if its fastest atom's distance to one of its 4 nearest neighbours changes by over 0.3 Å. Any band still running 120 minutes into the search is stopped, and so is any relaxation at 180 minutes.", "Fixed settings of the denser bands in PET-MAD: up to 12 hops that still have no saddle, and may decide the easiest path or the barrier that was asked for, get such bands from two starts, and keep the lower. Those have 7 to 35 images between their ends, whatever number the run has set, and springs of 5 eV/Å². FIRE moves them whole for up to 250 steps, and only then do their top images climb, by BFGS. They are given up 220 minutes into the search, and in this potential the search's other two limits on time are 180 minutes longer than usual.", "Fixed settings of DFT's correction of a hop: it takes up to 10 quasi-Newton steps, which start from the potential's force constants and move no atom over 0.2 Å. They end once the next is predicted to change the energy by under 0.02 eV, or 0.06 after the last that is allowed, and that change is added. A saddle whose first forces reach 0.15 eV/Å (rms) is also tested by a step off it, if any step is left. HSE06 takes its own such steps after the semilocal functional's, from that one's geometry and force constants wherever it has settled the cell.", "The values leave out spin–orbit coupling.", "The remaining notes are on the crystal's structure and ground state.", "In a wide-gap oxide of Ti, V, Nb, Ta, Mo or W, the gap in r²SCAN is typically 0 to 15% below the measured edge of absorption, by our tests."], "values": {"barrier_eV": 1.17, "path_crosses_the_crystal": "in the ab plane", "hops_calculated_in_DFT": [{"between": "two O sites", "length_Å": 3.07, "direction": "along ⟨2 −1 0⟩", "saddle_above_the_lowest_form_eV": 1.17}], "neighbours_of_the_moving_ion": {"at_the_limiting_saddle": "1 Zr at 1.82 Å and 1 Ba at 2.59 Å", "nearest_other_atom_there": "O at 2.86 Å", "nearest_Zr_there_had_they_not_moved": "1.86 Å", "nearest_Zr_when_it_is_on_its_lattice_site": "1 at 2.09 Å"}, "size_correction_in_the_barrier_eV": -0.1, "by_the_learned_potential_alone": {"barrier_eV": 1.1, "energies_along_the_limiting_hop_without_size_correction_eV": [0.01, 0.33, 0.92, 1.11, 1.19, 1.21, 1.07, 0.47, 0.01], "limiting_hop_bows_by_Å": 0.6}}, "structure": {"cell": {"a": 5.416, "c": 11.268}, "sites": [["Ba", "2b", 0, 0, 0], ["Zr", "2c", "1/3", "2/3", 0.25], ["W", "2d", "2/3", "1/3", 0.25], ["O", "12i", 0.0226, 0.4018, 0.6517]], "relaxed_in": "r²SCAN", "starting_structure": "a calculated one from the Alexandria database"}, "ground_state": {"method": "r²SCAN", "program": "dft", "energy_above_hull_meV_per_atom": 91, "magnetic_order": "none"}, "notes_on_the_results": {"notes": ["The path also needs 1 other kind of hop, with a lower saddle, which this calculation left to the potential.", "For comparison, r²SCAN by the DFT code puts the limiting saddle 1.09 eV above the same form of the vacancy, with the same correction for the cell's size, where HSE06 has 1.17.", "On the vacancy as r²SCAN had relaxed it, HSE06 found forces of 0.25 eV/Å (rms), and took 1 step, which moved atoms by up to 0.10 Å. On the saddle as r²SCAN had relaxed it, HSE06 found forces of 0.28 eV/Å (rms), and took 1 step, which moved atoms by up to 0.12 Å.", "Of 12 candidate hops, the potential has a finished band for 9. With no correction for the cell's size, it has the limiting hop's top at 1.21 eV. The lowest hops that this calculation left to the potential are one of 2.73 Å in the ab plane, with its top at 0.77 eV; one of 2.94 Å along ⟨201⟩, at 0.87 eV; one of 3.19 Å along ⟨201⟩, at 1.57 eV. Those with no finished band include one of 2.51 Å along ⟨101⟩, whose roughly relaxed middle lies at 0.14 eV.", "In the supercell the potential has 1.21 eV for the saddle that limits its own easiest path, and on the same structures, with no atom moved, a second potential, PET-OMat, has 1.53 eV."]}, "run_times": {"this_property": ["HSE06 single point, 6 runs: from 18 s (18 atoms, 12 k-points) to 49 s (53 atoms, 1 k-point, charged cell) on 16 vCPUs (Intel Xeon), summing to 3.4 min.", "r²SCAN single point, 7 runs: from 6 s (18 atoms, 12 k-points) to 28 s (53 atoms, 1 k-point, charged cell) on 4 vCPUs (Intel Xeon), summing to 2.5 min.", "The learned potential PET-MAD, relaxations and nudged elastic bands for a vacancy's hops, then single points of the smaller cell in PET-OMat (53 atoms, at least 9 paths, minima and saddles relaxed again with 323 atoms): 62 min on 16 vCPUs (AMD EPYC).", "The learned potential PET-MAD, finite-difference Hessian to precondition DFT's steps, 2 runs (53 atoms): 26 to 35 s each on 4 vCPUs (Intel Xeon).", "Together these used 18 vCPU-hours."]}}